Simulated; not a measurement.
{"formula": "Tl2RhBr6", "space_group": "Fm-3m", "property": "relaxed structure and formation energy", "method": {"name": "r²SCAN+rVV10", "program": "our DFT code"}, "notes": ["A learned potential took the relaxation's first steps, and DFT finished it. No distortion of lower symmetry was looked for, except any that an order of spins or orbitals brings, so the crystal may be unstable against one.", "The values with spin–orbit coupling rest on a further run, with no atom moved and the spins started along c. All the others leave it out. In our tests on six compounds, our DFT code and VASP differed by 0.01 eV per atom on average in the coupling's effect on the formation energy.", "The hull is built from a list of measured and predicted phases of these elements, in the same method. Most of those were relaxed by a learned potential and then loosely by DFT, which in a few left the potential's cell as it was.", "In our tests the cohesive energies of 22 transition metals missed by 0.4 eV per atom on average, and a compound carries its elements' errors in proportion.", "Without spin–orbit coupling, which lowers free atoms of Tl, Pb, Bi and Po, the cohesive energy is too high.", "The states at the Fermi level are averaged over about 0.1 eV.", "The formation energy is relative to hcp Tl, fcc Rh and solid Br₂.", "Our list of phases has no other structure of this formula, so none was compared.", "Without a U, r²SCAN+rVV10 can turn an insulating oxide or halide with moments into a metal.", "The magnetic orders were compared without spin–orbit coupling, which is strong on Rh, and can change which is lowest.", "r²SCAN+rVV10 can give a metal moments that are too large, or that the real one lacks, and can choose the wrong order."], "caution": "Some of these results are doubtful; see the notes after them.", "values": {"formation_energy_eV_per_atom": -0.671, "energy_above_hull_meV_per_atom": 39, "cohesive_energy_eV_per_atom": 2.83, "band_gap_eV": 0.0, "states_at_fermi_level_per_eV_per_atom": 0.77, "unenhanced_sommerfeld_coefficient_mJ_per_K2_per_mol_of_atoms": 1.8, "density_g_per_cm3": 6.42, "volume_Å3_per_atom": 28.47, "magnetic_order": "ferromagnetic", "kind_of_order_is_decided_in_this_method": true, "net_moment_μB_per_formula_unit": 1.0, "formation_energy_with_spin_orbit_eV_per_atom": -0.633, "band_gap_with_spin_orbit_eV": 0.0, "states_at_fermi_level_with_spin_orbit_per_eV_per_atom": 0.76, "dimensions_of_bonding": 3, "is_polar": false, "nearest_neighbours_Å": {"Rh–Br": 2.46, "Tl–Br": 3.57}, "neighbours": {"Tl": "12 Br at 3.57 Å [TlBr₁₂ cuboctahedron]", "Rh": "6 Br at 2.46 Å [RhBr₆ octahedron]", "Br": "1 Rh at 2.46 Å and 4 Tl at 3.57 Å"}, "lowest_mixture_of_other_formulas": [{"formula": "Tl2Br3", "space_group": "C2/c", "share_of_atoms": 0.556, "formation_energy_eV_per_atom": -0.826, "structure_is_from": "the Materials Project"}, {"formula": "RhBr3", "space_group": "C2/m", "share_of_atoms": 0.444, "formation_energy_eV_per_atom": -0.563, "structure_is_from": "the Materials Project"}], "energy_above_that_mixture_meV_per_atom": 39}, "structure": {"cell": {"a": 10.082}, "sites": [["Tl", "8c", 0.25, 0.25, 0.25], ["Rh", "4a", 0, 0, 0], ["Br", "24e", 0.2443, 0, 0]], "relaxed_in": "r²SCAN+rVV10", "before_relaxation": {"source": "a calculated one from the Alexandria database", "space_group": "Fm-3m", "cell": {"a": 10.361}, "sites": [["Tl", "8c", 0.25, 0.25, 0.25], ["Rh", "4a", 0, 0, 0], ["Br", "24e", 0.2405, 0, 0]]}}, "notes_on_the_results": {"notes": ["Through its 12 Br, Tl shares faces with 6 Tl and 4 Rh, and corners with 12 Tl. Through its 6 Br, Rh shares faces with 8 Tl.", "The Rh ions lie on a symmetry axis and, by a rough count from the net moment, may have their d level partly filled. Uniform strains that split it led to no clearly lower state, but no run started from a Jahn–Teller distortion that alternates from ion to ion. So r²SCAN+rVV10 could have missed a gap that needs such a distortion, or an order of the orbitals or charges."], "on_the_method": {"known_error": "On compounds with a large volume per atom in our tests, it missed measured formation enthalpies by 0.06 eV per atom and volumes by 1.7% on average. Its competing phases and elements may have used any of our builds. Put on one zero, their energies agreed within 0.13 meV per atom in nine of ten, but about one magnetic run in fifty ended in another state."}}, "run_times": {"relaxation_and_ground_state": ["The learned potential PET-MAD, first guess at the structure, which DFT may not use (9 atoms): 9 s on 4 vCPUs (Intel Xeon).", "Our DFT code, r²SCAN+rVV10 single point, 9 runs: from 5 s (9 atoms, 4×4×4 k-mesh, light settings) to 30 s (18 atoms, 32 k-points, spin-polarised, light settings) on 4 vCPUs (Intel Xeon), summing to 2.2 min.", "Our DFT code, r²SCAN+rVV10 single point (36 atoms, 16 k-points, spin-polarised, light settings): 9 s on 16 vCPUs (AMD EPYC).", "Our DFT code, r²SCAN+rVV10 relaxation, 6 runs (spin-polarised): from 7 s (9 atoms, 7×7×7 k-mesh, 2 steps) to 86 s (36 atoms, 49 k-points, 6 steps) on 16 vCPUs (Intel Xeon), summing to 3.2 min.", "Our DFT code, r²SCAN+rVV10 single point with band energies, 3 runs (9 atoms, 8×8×8 k-mesh, spin-polarised): from 8 s (bands at 47 k-points) to 12 s (bands at 11 k-points) on 16 vCPUs (Intel Xeon), summing to 32 s.", "Our DFT code, r²SCAN+rVV10 single point with density of states (9 atoms, 4×4×4 k-mesh, 8×8×8 k-mesh for the density of states, spin-polarised): 12 s on 16 vCPUs (Intel Xeon).", "Our DFT code, r²SCAN+rVV10+SOC single point with density of states (9 atoms, 4×4×4 k-mesh, 8×8×8 k-mesh for the density of states): 26 s on 16 vCPUs (Intel Xeon).", "Together these used 83 vCPU-minutes."]}}